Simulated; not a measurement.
{"formula": "NaBiCd2F8", "space_group": "I4/mmm", "property": "refractive index and optical absorption", "method": {"name": "r²SCAN by independent particles, moved to HSE06's gap, without excitons, local fields, phonons or spin–orbit coupling", "program": "dft", "known_error": "In our tests on 54 crystals with direct gaps over 1.2 eV, it missed the refractive index measured below the gap by 3% on average, while Abbe numbers were about a quarter too high, and absorption near the edge was often only half the measured."}, "notes": ["If p, d or f levels of Bi form a band edge, spin–orbit coupling mixes them, which can shrink the spread between polarisations.", "The onsets share the error of HSE06's gap. In our tests on 56 compounds of Tl, Pb or Bi, HSE06 without spin–orbit coupling missed the measured gap by 0.5 eV on average, and was usually too wide.", "Coordinates of k are in the reciprocal axes of the conventional cell.", "The remaining notes are on the crystal's structure and ground state.", "Without spin–orbit coupling, the gap in r²SCAN of a compound of Pb, Bi or Po can be far wider than the real one, as it is in PbTe and Bi₂Te₃.", "With spin–orbit coupling a gap in r²SCAN is usually too narrow, so it needn't be nearer the real one than the gap without."], "caution": "Some of these results are doubtful; see the notes after them.", "values": {"refractive_index_at_long_wavelengths": 1.64, "electronic_permittivity": 2.68, "refractive_index_at_589_nm": 1.65, "refractive_index_at_589_nm_by_polarisation": {"across c": 1.65, "along c": 1.66}, "birefringence_at_long_wavelengths": 0.011, "birefringence_at_589_nm": 0.012, "abbe_number": 48, "onset_of_direct_absorption_at_1_per_μm_eV": 6.1, "onset_above_band_gap_eV": 0.47, "onset_of_direct_absorption_at_10_per_μm_eV": 6.38, "direct_absorption_at_589_nm_per_μm": 0, "efficiency_of_an_ideal_solar_cell_0.5_μm_thick_by_direct_absorption_percent": 0.0}, "structure": {"cell": {"a": 5.447, "c": 10.947}, "sites": [["Na", "2a", 0, 0, 0], ["Bi", "2b", 0, 0, 0.5], ["Cd", "4d", 0, 0.5, 0.25], ["F", "16m", 0.2464, 0.2464, 0.3723]], "relaxed_in": "r²SCAN", "starting_structure": "a calculated one, made by putting other elements into a structure from the Materials Project or the Crystallography Open Database and relaxing it with the learned potential PET-OMat"}, "ground_state": {"method": "r²SCAN", "program": "dft", "energy_above_hull_meV_per_atom": 4, "magnetic_order": "none"}, "notes_on_the_results": {"notes": ["Every transition is moved up by 1.05 eV, which makes the least direct gap 6.10 eV, as in HSE06. The band gap in HSE06 is 5.62 eV, and without phonons nothing is absorbed between the two.", "The transition across r²SCAN's least direct gap, at the zone-boundary point k = (0, 0, 1), is allowed: its Kane energy 2|p|²/m is 1.96 eV, as a mean over polarisations (0.00 across c and 5.9 along c).", "Some polarisation reaches 1 per μm at 6.10 eV, and at 6.34 eV all of them do, a spread of 0.24 eV. By axis, it is first reached at 6.34 eV across c and 6.10 eV along c.", "Up to 13 eV, the mean ε₂, smoothed by 0.1 eV, has peaks of 2.6 at 6.6 eV, 3.3 at 8.2 eV, 2.1 at 10.0 eV and 1.6 at 11.8 eV.", "Spin–orbit coupling, which is left out, narrows the least direct gap by 0.40 eV, and may move the onsets by as much."]}, "run_times": {"this_property": ["HSE06 single point with band energies (12 atoms, 32 k-points, bands at 2 k-points): 8 s on 16 vCPUs (AMD EPYC).", "r²SCAN single point with independent-particle optics (12 atoms, 5×5×5 k-mesh, 96 bands, k·p interpolation between the k-points): 44 s on 4 vCPUs (Intel Xeon).", "r²SCAN single point with independent-particle optics (12 atoms, 5×5×5 k-mesh, 1 k-point for the optics, 23 empty bands): 12 s on 4 vCPUs (Intel Xeon).", "Together these used 5.9 vCPU-minutes."]}}